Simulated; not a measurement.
{"material": "amorphous Nb₀.₉Zr₀.₁O₂.₄₅ on monolayer WS₂", "family": "amorphous insulators on monolayer channels", "design": {"channel": "WS2", "host": "Nb", "guest": "Zr", "share": 0.1, "nitrogen": 0}, "what": "one cell of amorphous Nb₀.₉Zr₀.₁O₂.₄₅", "formula": "Nb26Zr3O71", "method": "Quenched from the melt with the learned potential PET-MAD, which also gave the vibrations, and relaxed with its cell in r²SCAN (our DFT code). The gap with vibrations is from one snapshot, so its difference from the gap at rest is noisy. A gap is at Γ. It passes over one filled level for every 20 anions, and up to as many empty ones that are spread over fewer than ten atoms. Our DFT code is version 0.2.0, and VASP is version 6.6.1, in our patched build r10. PET-MAD gives forces in two ways, as the gradient of its energy and by a quicker direct prediction, which needn't agree with it. This cell was quenched with the gradient, and the glasses in the method's own check against measurements with the direct forces. The optical permittivity is from r²SCAN in VASP.", "check_against_measurements": {"summary": "This method failed its check, against 20 barriers for holes by photoemission on MoS₂ and WS₂ of one or more layers. A change of insulator was 1.31 eV off (root mean square), where 0.5 was allowed and predicting no change gives 1.28. The values were 1.0 eV off, and the worst, one each of TiO₂ and ZnO, 2.5 eV. Three changes of channel on silica were 0.95 eV off, against 0.57. Six conduction edges by internal photoemission were from 0.4 eV too low to 1.4 eV too high. These figures are from before hydrogen was tethered to the anions in the melt. The channel's gap, which the barrier for electrons subtracts, is unchecked, as are the density, the permittivity and the bonds.", "properties": {}}, "caveats": ["By our own rule, a cell is partly crystallised if its cations' strongest Bragg peak is over half a perfect crystal's. Glassy ones have 0.15 to 0.4 of it, and some lie between.", "The hybrid's gaps of these glasses can miss those of real films by about 2 eV either way. Silica's is 9.9 eV against a measured 8.9 (Afanas'ev and Stesmans, 2000)."], "quench_ps": 13.8, "partly_crystallised": false, "density_g_cm3": 4.045, "optical_permittivity_zz": 4.293, "gap_ev": {"r2scan": 3.324, "hse06": 4.338, "dielectric_dependent_pbe0": 4.95, "dielectric_dependent_pbe0_with_vibrations": 4.713}, "cations": {"Nb": {"anions_around": 5.385, "median_bond_angstrom": 1.948}, "Zr": {"anions_around": 6.0, "median_bond_angstrom": 2.103}}, "largest_force_left_ev_angstrom": 0.043, "structure_from_learned_potential": {"lattice_angstrom": [[11.669, 0.0, 0.0], [0.0, 11.669, 0.0], [0.0, 0.0, 11.669]], "sites_fractional": [["Nb", 0.6854, 0.2815, 0.8555], ["O", 0.324, 0.6651, 0.9304], ["O", 0.3805, 0.2951, 0.6653], ["O", 0.4295, 0.7341, 0.761], ["Nb", 0.7594, 0.9988, 0.8456], ["Nb", 0.5891, 0.4566, 0.0994], ["Zr", 0.2582, 0.2502, 0.1876], ["Nb", 0.0686, 0.6689, 0.5785], ["O", 0.8937, 0.0426, 0.9488], ["O", 0.1913, 0.0305, 0.5642], ["O", 0.8798, 0.219, 0.1076], ["Nb", 0.2797, 0.5115, 0.0093], ["O", 0.0146, 0.0355, 0.2439], ["O", 0.0837, 0.0037, 0.032], ["O", 0.8534, 0.8537, 0.8579], ["Zr", 0.7692, 0.7451, 0.9941], ["Nb", 0.1506, 0.9627, 0.2181], ["O", 0.1879, 0.6463, 0.7127], ["Nb", 0.4851, 0.634, 0.8676], ["O", 0.6941, 0.3019, 0.3434], ["O", 0.8704, 0.199, 0.3351], ["O", 0.7384, 0.5665, 0.7021], ["O", 0.2768, 0.4299, 0.1392], ["O", 0.8344, 0.3025, 0.5741], ["O", 0.9976, 0.2388, 0.8827], ["Nb", 0.5054, 0.1449, 0.03], ["O", 0.4025, 0.868, 0.468], ["O", 0.5502, 0.8787, 0.2865], ["Nb", 0.0457, 0.0081, 0.6137], ["Nb", 0.0503, 0.6771, 0.1332], ["Nb", 0.1403, 0.4617, 0.3744], ["O", 0.5628, 0.3536, 0.95], ["O", 0.7813, 0.0308, 0.2121], ["O", 0.2773, 0.8705, 0.6833], ["Nb", 0.425, 0.3361, 0.8147], ["Nb", 0.7454, 0.2101, 0.2165], ["O", 0.8923, 0.8405, 0.3321], ["Nb", 0.5055, 0.2808, 0.5554], ["O", 0.5222, 0.4676, 0.2496], ["O", 0.484, 0.9948, 0.0548], ["Nb", 0.6795, 0.0033, 0.5945], ["O", 0.1459, 0.7993, 0.1682], ["O", 0.0651, 0.8433, 0.5849], ["O", 0.8043, 0.3834, 0.8471], ["O", 0.481, 0.4941, 0.7902], ["O", 0.9764, 0.4206, 0.7197], ["Nb", 0.4655, 0.4839, 0.3994], ["O", 0.0392, 0.9789, 0.7797], ["O", 0.4179, 0.2446, 0.1201], ["O", 0.2154, 0.7201, 0.4968], ["O", 0.7935, 0.1714, 0.7833], ["O", 0.8533, 0.609, 0.921], ["Nb", 0.0089, 0.9053, 0.9181], ["O", 0.7951, 0.5051, 0.3851], ["O", 0.5848, 0.2967, 0.7343], ["Nb", 0.8408, 0.3403, 0.4223], ["Nb", 0.8641, 0.5454, 0.7766], ["O", 0.1144, 0.5206, 0.5239], ["O", 0.129, 0.5817, 0.0275], ["O", 0.6904, 0.9176, 0.9746], ["O", 0.4889, 0.6449, 0.4166], ["O", 0.5557, 0.4338, 0.5317], ["O", 0.1286, 0.2349, 0.0815], ["O", 0.1877, 0.9191, 0.3645], ["O", 0.1956, 0.3148, 0.3299], ["O", 0.6827, 0.5714, 0.0827], ["Nb", 0.2516, 0.8717, 0.515], ["O", 0.1151, 0.5721, 0.2639], ["Nb", 0.8792, 0.992, 0.3465], ["Nb", 0.5495, 0.7972, 0.4204], ["O", 0.6595, 0.1431, 0.9484], ["Nb", 0.9973, 0.161, 0.0217], ["O", 0.4229, 0.1922, 0.8882], ["Nb", 0.2593, 0.7558, 0.7915], ["O", 0.3115, 0.4937, 0.4044], ["O", 0.2607, 0.0737, 0.198], ["O", 0.6193, 0.7006, 0.9088], ["Zr", 0.6414, 0.9409, 0.147], ["O", 0.9586, 0.7793, 0.0364], ["O", 0.9491, 0.6669, 0.4635], ["O", 0.8196, 0.9822, 0.6724], ["O", 0.724, 0.7932, 0.1499], ["O", 0.9676, 0.0332, 0.4771], ["O", 0.9665, 0.6539, 0.6995], ["O", 0.1458, 0.8161, 0.8929], ["O", 0.6069, 0.13, 0.173], ["O", 0.746, 0.0087, 0.4441], ["O", 0.0239, 0.1758, 0.6548], ["Nb", 0.9297, 0.272, 0.7318], ["O", 0.9082, 0.6361, 0.2061], ["O", 0.9898, 0.3926, 0.3857], ["Nb", 0.8363, 0.657, 0.3529], ["O", 0.59, 0.1433, 0.5573], ["O", 0.4353, 0.2972, 0.4184], ["O", 0.4515, 0.5351, 0.0228], ["O", 0.6073, 0.8648, 0.56], ["O", 0.6975, 0.337, 0.1217], ["O", 0.6997, 0.7276, 0.3955], ["O", 0.2906, 0.4023, 0.8922], ["O", 0.6244, 0.0064, 0.7568]]}, "structure_after_r2scan": {"lattice_angstrom": [[11.912, -0.114, 0.195], [-0.114, 11.317, 0.163], [0.195, 0.163, 11.655]], "sites_fractional": [["Nb", 0.6806, 0.2822, 0.8458], ["O", 0.3216, 0.6689, 0.9315], ["O", 0.3774, 0.2855, 0.6736], ["O", 0.4301, 0.7534, 0.7688], ["Nb", 0.762, 0.9953, 0.8459], ["Nb", 0.5793, 0.4538, 0.0934], ["Zr", 0.2548, 0.2538, 0.1764], ["Nb", 0.0823, 0.6701, 0.5786], ["O", 0.8901, 0.0437, 0.9463], ["O", 0.2016, 0.0474, 0.5476], ["O", 0.8772, 0.2268, 0.1066], ["Nb", 0.2738, 0.5146, 0.0042], ["O", 0.0175, 0.04, 0.2488], ["O", 0.0738, 0.0086, 0.0288], ["O", 0.8568, 0.8479, 0.8617], ["Zr", 0.765, 0.7349, 0.9953], ["Nb", 0.1457, 0.9634, 0.2131], ["O", 0.2005, 0.6509, 0.7124], ["Nb", 0.485, 0.6375, 0.8648], ["O", 0.6981, 0.3055, 0.3392], ["O", 0.8652, 0.1939, 0.3348], ["O", 0.756, 0.5968, 0.691], ["O", 0.2808, 0.4384, 0.1409], ["O", 0.8289, 0.2958, 0.577], ["O", 0.9908, 0.2488, 0.8783], ["Nb", 0.5086, 0.1417, 0.0392], ["O", 0.4116, 0.8783, 0.4659], ["O", 0.5574, 0.8653, 0.29], ["Nb", 0.0606, 0.0166, 0.607], ["Nb", 0.0458, 0.6713, 0.1324], ["Nb", 0.1409, 0.4532, 0.3746], ["O", 0.5619, 0.3592, 0.9389], ["O", 0.7816, 0.0295, 0.218], ["O", 0.2769, 0.8833, 0.6763], ["Nb", 0.4234, 0.3341, 0.8185], ["Nb", 0.7437, 0.2104, 0.2146], ["O", 0.8934, 0.8445, 0.3377], ["Nb", 0.4997, 0.2699, 0.5612], ["O", 0.5161, 0.4635, 0.2465], ["O", 0.488, 0.9867, 0.066], ["Nb", 0.6683, 0.991, 0.6074], ["O", 0.139, 0.7971, 0.1654], ["O", 0.0768, 0.8504, 0.5771], ["O", 0.7958, 0.3906, 0.8293], ["O", 0.4754, 0.4986, 0.781], ["O", 0.9719, 0.43, 0.705], ["Nb", 0.4586, 0.4697, 0.3965], ["O", 0.0377, 0.9827, 0.7726], ["O", 0.422, 0.2498, 0.124], ["O", 0.2275, 0.7235, 0.4977], ["O", 0.7933, 0.1709, 0.7818], ["O", 0.8524, 0.6025, 0.9217], ["Nb", 0.0064, 0.9052, 0.9152], ["O", 0.8008, 0.5053, 0.3978], ["O", 0.5807, 0.2907, 0.7275], ["Nb", 0.8401, 0.3396, 0.4247], ["Nb", 0.8693, 0.5574, 0.7703], ["O", 0.1191, 0.5177, 0.5234], ["O", 0.1236, 0.573, 0.0261], ["O", 0.689, 0.9103, 0.9761], ["O", 0.4869, 0.6373, 0.4239], ["O", 0.5509, 0.426, 0.5291], ["O", 0.1226, 0.2451, 0.0747], ["O", 0.196, 0.9219, 0.3558], ["O", 0.1916, 0.3031, 0.324], ["O", 0.6743, 0.5732, 0.0796], ["Nb", 0.2623, 0.8829, 0.5056], ["O", 0.116, 0.5654, 0.264], ["Nb", 0.8763, 0.0024, 0.3572], ["Nb", 0.5535, 0.7866, 0.4296], ["O", 0.657, 0.146, 0.9525], ["Nb", 0.994, 0.1684, 0.0185], ["O", 0.4258, 0.1878, 0.8979], ["Nb", 0.2625, 0.767, 0.7905], ["O", 0.3086, 0.4862, 0.3991], ["O", 0.2568, 0.0728, 0.1725], ["O", 0.6218, 0.6953, 0.8996], ["Zr", 0.6471, 0.9344, 0.1528], ["O", 0.9588, 0.7722, 0.0353], ["O", 0.957, 0.6684, 0.4733], ["O", 0.8067, 0.9673, 0.6813], ["O", 0.734, 0.7875, 0.154], ["O", 0.9658, 0.0389, 0.4852], ["O", 0.9864, 0.6662, 0.7086], ["O", 0.1445, 0.822, 0.8909], ["O", 0.6072, 0.1243, 0.18], ["O", 0.7455, 0.0003, 0.4564], ["O", 0.0295, 0.1865, 0.6495], ["Nb", 0.9281, 0.2757, 0.7244], ["O", 0.9122, 0.6331, 0.2192], ["O", 0.9907, 0.3831, 0.3927], ["Nb", 0.8445, 0.6663, 0.368], ["O", 0.5814, 0.1303, 0.5576], ["O", 0.4288, 0.2885, 0.4247], ["O", 0.4502, 0.5377, 0.0155], ["O", 0.5967, 0.8497, 0.577], ["O", 0.6849, 0.333, 0.114], ["O", 0.704, 0.7267, 0.4115], ["O", 0.2899, 0.395, 0.8966], ["O", 0.6214, 0.0094, 0.7677]]}, "run_times": ["r²SCAN and HSE06 on the channel in our DFT code, 2 runs (3 to 12 atoms): 22 to 28 s each on 16 vCPUs (AMD EPYC, Intel Xeon).", "melt and quench of the film with PET-MAD, 16 runs (119 atoms): 1,903 to 3,352 s each on 4 vCPUs (AMD EPYC).", "relaxation of the sheet on the film with PET-MAD and D3, 16 runs (155 atoms): 372 to 665 s each on 4 vCPUs (AMD EPYC, Intel Xeon).", "r²SCAN+rVV10 relaxation of the stack in our DFT code, 16 runs (155 atoms): 57 to 175 s each on 16 vCPUs (AMD EPYC, Intel Xeon).", "melt, quench and vibrations of the glass with PET-MAD, on its energy's gradient, 6 runs (100 atoms): 3,254 to 3,373 s each on 4 vCPUs (AMD EPYC).", "r²SCAN relaxation of the glass in our DFT code, 6 runs (100 atoms): 130 to 1,316 s each on 16 vCPUs (AMD EPYC, Intel Xeon).", "levels of the glass in our DFT code, once with HSE06 and twice with dielectric-dependent PBE0, 6 runs (100 atoms): 239 to 862 s each on 16 vCPUs (AMD EPYC, Intel Xeon)."]}